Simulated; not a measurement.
{"formula": "AgH3C5O3S", "space_group": "P-1", "property": "phonon spectrum", "method": {"name": "harmonic phonons by finite displacements in r²SCAN", "program": "The DFT code for the forces and phonopy 4.13 for the interpolation, with our own scripts for the force constants and sums", "known_error": "In our tests of r²SCAN on insulators without moments, the highest optical frequency at Γ, without any longitudinal shift, was typically 1.3% from the measured one (91 crystals) and the entropy at 298 K 1.2% (62), with nine in ten within about 6 and 4%, but one soft polar mode was 30% too low."}, "notes": ["The force constants are from frozen waves at 8 distinct wavevectors, on a superlattice that is at least 10 Å across.", "The LO–TO splitting is from Born charges and ε∞ found by perturbation theory with r²SCAN.", "The sums over the modes are given whether or not the crystal survives to each temperature, and leave out anharmonicity and thermal expansion.", "An instability between the calculated wavevectors could be missed, as could a weak one to a uniform strain.", "The Debye temperature is that of a Debye spectrum with the same mean frequency, and can lie far from the usual one, which rests on the sound waves.", "Wavevectors q are in the reciprocal axes of the conventional cell.", "The remaining notes are on the crystal's structure and ground state.", "r²SCAN puts Cu's and Ag's filled d levels too high, so such a compound's gap is typically 0.6 to 1.1 eV too narrow, and can close."], "caution": "Some of these results are doubtful; see the notes after them.", "structure": {"cell": {"a": 5.16, "b": 7.613, "c": 7.702, "alpha": 94.37, "beta": 106.73, "gamma": 94}, "sites": [["Ag", "2i", 0.205, 0.2636, 0.4026], ["H", "2i", 0.3083, 0.4316, 0.9767], ["H", "2i", 0.4026, 0.7066, 0.763], ["H", "2i", 0.4575, -0.0069, 0.2986], ["C", "2i", 0.0156, 0.2096, 0.8893], ["C", "2i", 0.0781, 0.9619, 0.0782], ["C", "2i", 0.2453, 0.3016, 1.0053], ["C", "2i", 0.3219, 0.0576, 0.1932], ["C", "2i", 0.4027, 0.2258, 0.1576], ["O", "2i", -0.0045, 0.5224, 0.3002], ["O", "2i", 0.1302, 0.8173, 0.4638], ["O", "2i", 0.432, 0.6797, 0.3145], ["S", "2i", 0.1493, 0.6937, 0.3122]], "relaxed_in": "r²SCAN", "starting_structure": "a measured one from the Crystallography Open Database"}, "values": {"has_imaginary_modes": false, "highest_frequency_cm-1": 3241, "optical_frequencies_at_gamma_cm-1": [41, 54, 63, 74, 82, 84, 97, 115, 140, 146, 160, 163, 194, 204, 212, 223, 257, 310, 320, 320, 344, 348, 374, 471, 473, 486, 519, 520, 537, 568, 569, 573, 595, 595, 644, 667, 760, 773, 801, 834, 836, 843, 936, 939, 990, 1002, 1007, 1020, 1060, 1063, 1090, 1147, 1151, 1167, 1177, 1192, 1194, 1215, 1231, 1246, 1367, 1372, 1412, 1419, 1468, 1504, 1577, 1597, 1616, 3179, 3179, 3196, 3197, 3239, 3240], "frequencies_at_zone_boundary_cm-1": {"q = (0, 1/2, 0)": [25, 32, 37, 44, 51, 59, 78, 81, 86, 112, 113, 144, 148, 159, 160, 198, 199, 209, 227, 256, 304, 320, 322, 341, 350, 374, 474, 475, 486, 518, 518, 537, 568, 570, 571, 594, 603, 641, 669, 762, 776, 806, 830, 833, 847, 934, 940, 991, 1003, 1004, 1024, 1061, 1062, 1090, 1148, 1154, 1169, 1176, 1194, 1211, 1221, 1231, 1246, 1367, 1379, 1414, 1414, 1466, 1507, 1576, 1597, 1616, 3179, 3179, 3196, 3197, 3239, 3241], "q = (1/2, 0, 0)": [29, 42, 49, 53, 54, 64, 74, 95, 98, 119, 121, 136, 141, 155, 158, 190, 203, 207, 222, 259, 306, 315, 319, 347, 348, 374, 471, 480, 486, 519, 520, 536, 568, 570, 572, 595, 599, 642, 668, 763, 773, 807, 834, 834, 844, 937, 939, 991, 1003, 1005, 1019, 1061, 1062, 1091, 1156, 1160, 1172, 1180, 1199, 1203, 1219, 1232, 1246, 1367, 1380, 1414, 1414, 1465, 1506, 1575, 1597, 1616, 3179, 3179, 3196, 3197, 3239, 3241], "q = (0, 0, 1/2)": [31, 37, 45, 49, 58, 61, 81, 86, 99, 110, 111, 135, 142, 159, 161, 194, 206, 216, 226, 263, 304, 314, 317, 340, 353, 370, 474, 475, 486, 519, 521, 538, 567, 569, 574, 596, 605, 648, 667, 761, 771, 802, 836, 837, 842, 935, 939, 990, 1004, 1007, 1033, 1063, 1065, 1090, 1150, 1159, 1168, 1174, 1188, 1197, 1219, 1232, 1245, 1367, 1372, 1411, 1419, 1468, 1504, 1577, 1596, 1616, 3179, 3179, 3196, 3196, 3239, 3240], "q = (1/2, 0, 1/2)": [34, 38, 46, 50, 57, 58, 81, 91, 98, 113, 116, 135, 139, 148, 159, 181, 194, 202, 227, 264, 302, 319, 326, 344, 353, 373, 473, 476, 486, 518, 521, 537, 568, 571, 573, 594, 597, 641, 667, 763, 777, 806, 831, 834, 847, 933, 941, 989, 1002, 1006, 1023, 1061, 1061, 1090, 1154, 1158, 1176, 1178, 1193, 1214, 1221, 1222, 1248, 1367, 1380, 1413, 1415, 1466, 1507, 1575, 1598, 1616, 3179, 3180, 3196, 3197, 3239, 3241], "q = (1/2, 1/2, 1/2)": [36, 41, 47, 50, 59, 60, 65, 83, 99, 112, 113, 130, 145, 152, 162, 173, 200, 202, 224, 267, 311, 319, 322, 347, 348, 374, 473, 474, 484, 520, 524, 537, 566, 570, 575, 594, 599, 643, 671, 760, 773, 801, 836, 837, 843, 936, 939, 991, 1001, 1006, 1021, 1061, 1063, 1090, 1150, 1162, 1172, 1186, 1187, 1211, 1221, 1234, 1248, 1367, 1372, 1412, 1420, 1468, 1504, 1577, 1597, 1616, 3179, 3180, 3196, 3197, 3239, 3240], "q = (0, 1/2, 1/2)": [38, 38, 49, 51, 54, 59, 80, 90, 94, 98, 113, 136, 148, 163, 163, 192, 203, 218, 223, 264, 309, 314, 318, 340, 345, 372, 476, 476, 483, 516, 521, 538, 565, 570, 575, 595, 598, 651, 669, 761, 773, 806, 833, 834, 846, 936, 937, 993, 1004, 1004, 1023, 1061, 1072, 1091, 1150, 1155, 1168, 1172, 1195, 1200, 1219, 1223, 1246, 1367, 1380, 1413, 1414, 1466, 1506, 1575, 1597, 1617, 3179, 3179, 3196, 3196, 3239, 3240], "q = (1/2, 1/2, 0)": [39, 48, 49, 54, 54, 56, 72, 83, 108, 115, 118, 135, 141, 162, 162, 193, 198, 205, 224, 257, 303, 320, 320, 342, 348, 374, 473, 479, 485, 518, 523, 538, 568, 571, 572, 595, 599, 645, 671, 760, 770, 801, 837, 838, 842, 934, 940, 992, 1002, 1004, 1020, 1061, 1063, 1091, 1152, 1163, 1169, 1189, 1194, 1197, 1230, 1231, 1250, 1367, 1373, 1411, 1420, 1468, 1504, 1577, 1597, 1616, 3179, 3179, 3196, 3196, 3239, 3240]}, "dispersion_cm-1": {"(ζ, 0, 0)": {"ζ = 0": [0, 0, 0, 41, 54, 63, 75, 84, 86, 104, 115, 140, 146, 160, 166, 195, 204, 212, 223, 257, 310, 320, 322, 344, 349, 374, 471, 476, 486, 520, 520, 537, 568, 570, 573, 595, 600, 644, 668, 760, 773, 801, 835, 836, 843, 936, 939, 990, 1002, 1007, 1022, 1060, 1063, 1090, 1147, 1153, 1174, 1177, 1192, 1212, 1217, 1231, 1247, 1367, 1372, 1412, 1419, 1467, 1504, 1577, 1597, 1615, 3179, 3179, 3196, 3197, 3239, 3240], "ζ = 1/4*": [12, 25, 46, 51, 57, 63, 74, 86, 95, 107, 119, 139, 145, 157, 160, 192, 203, 209, 222, 259, 308, 318, 320, 345, 349, 374, 471, 478, 486, 519, 520, 537, 568, 570, 572, 595, 600, 643, 668, 761, 774, 804, 833, 836, 844, 937, 939, 991, 1002, 1006, 1020, 1061, 1063, 1090, 1153, 1157, 1173, 1178, 1192, 1210, 1220, 1230, 1247, 1367, 1376, 1412, 1417, 1467, 1505, 1576, 1597, 1616, 3179, 3179, 3196, 3197, 3239, 3241], "ζ = 1/2": [29, 42, 49, 53, 54, 64, 74, 95, 98, 119, 121, 136, 141, 155, 158, 190, 203, 207, 222, 259, 306, 315, 319, 347, 348, 374, 471, 480, 486, 519, 520, 536, 568, 570, 572, 595, 599, 642, 668, 763, 773, 807, 834, 834, 844, 937, 939, 991, 1003, 1005, 1019, 1061, 1062, 1091, 1156, 1160, 1172, 1180, 1199, 1203, 1219, 1232, 1246, 1367, 1380, 1414, 1414, 1465, 1506, 1575, 1597, 1616, 3179, 3179, 3196, 3197, 3239, 3241]}, "(0, ζ, 0)": {"ζ = 0": [0, 0, 0, 41, 54, 63, 77, 83, 84, 109, 115, 140, 146, 160, 164, 194, 204, 213, 223, 257, 310, 320, 320, 344, 349, 374, 471, 474, 486, 520, 522, 537, 568, 572, 573, 595, 601, 644, 668, 760, 773, 801, 834, 836, 843, 936, 939, 990, 1002, 1007, 1022, 1060, 1063, 1090, 1147, 1157, 1167, 1177, 1192, 1208, 1228, 1231, 1248, 1367, 1372, 1412, 1419, 1467, 1505, 1577, 1597, 1615, 3179, 3179, 3196, 3197, 3239, 3240], "ζ = 1/4*": [13, 22, 38, 40, 52, 60, 76, 82, 87, 109, 114, 142, 147, 159, 163, 195, 202, 211, 225, 256, 306, 319, 323, 341, 351, 374, 473, 474, 486, 519, 520, 537, 568, 571, 572, 595, 602, 643, 668, 761, 774, 804, 831, 835, 846, 935, 939, 991, 1002, 1006, 1024, 1060, 1063, 1090, 1148, 1155, 1168, 1177, 1193, 1209, 1227, 1229, 1247, 1367, 1375, 1412, 1417, 1467, 1506, 1576, 1597, 1616, 3179, 3179, 3196, 3197, 3239, 3241], "ζ = 1/2": [25, 32, 37, 44, 51, 59, 78, 81, 86, 112, 113, 144, 148, 159, 160, 198, 199, 209, 227, 256, 304, 320, 322, 341, 350, 374, 474, 475, 486, 518, 518, 537, 568, 570, 571, 594, 603, 641, 669, 762, 776, 806, 830, 833, 847, 934, 940, 991, 1003, 1004, 1024, 1061, 1062, 1090, 1148, 1154, 1169, 1176, 1194, 1211, 1221, 1231, 1246, 1367, 1379, 1414, 1414, 1466, 1507, 1576, 1597, 1616, 3179, 3179, 3196, 3197, 3239, 3241]}, "(0, 0, ζ)": {"ζ = 0": [0, 0, 0, 41, 54, 63, 75, 84, 86, 98, 115, 141, 146, 160, 164, 197, 204, 213, 223, 257, 310, 320, 321, 344, 350, 374, 471, 474, 486, 520, 521, 537, 568, 569, 573, 595, 609, 644, 667, 762, 773, 802, 835, 836, 843, 936, 939, 990, 1002, 1007, 1038, 1060, 1063, 1090, 1147, 1158, 1168, 1177, 1192, 1198, 1215, 1231, 1246, 1367, 1372, 1412, 1419, 1467, 1504, 1577, 1597, 1615, 3179, 3179, 3196, 3197, 3239, 3240], "ζ = 1/4*": [17, 24, 41, 46, 57, 60, 78, 85, 94, 106, 109, 140, 141, 158, 163, 194, 207, 220, 220, 260, 307, 316, 320, 341, 353, 372, 473, 474, 486, 520, 521, 538, 568, 569, 573, 595, 607, 646, 667, 762, 772, 802, 836, 836, 843, 936, 939, 990, 1003, 1007, 1035, 1063, 1063, 1090, 1149, 1159, 1167, 1176, 1190, 1198, 1217, 1231, 1246, 1367, 1372, 1412, 1419, 1468, 1504, 1577, 1597, 1616, 3179, 3179, 3196, 3197, 3239, 3240], "ζ = 1/2": [31, 37, 45, 49, 58, 61, 81, 86, 99, 110, 111, 135, 142, 159, 161, 194, 206, 216, 226, 263, 304, 314, 317, 340, 353, 370, 474, 475, 486, 519, 521, 538, 567, 569, 574, 596, 605, 648, 667, 761, 771, 802, 836, 837, 842, 935, 939, 990, 1004, 1007, 1033, 1063, 1065, 1090, 1150, 1159, 1168, 1174, 1188, 1197, 1219, 1232, 1245, 1367, 1372, 1411, 1419, 1468, 1504, 1577, 1596, 1616, 3179, 3179, 3196, 3196, 3239, 3240]}}, "density_of_states": {"bin_width_cm-1": 200, "percent_of_modes": [21, 12, 14, 6, 9, 14, 7, 8, 1, 0, 0, 0, 0, 0, 0, 5, 3]}, "mean_frequency_cm-1": 884, "mean_frequency_by_element_cm-1": {"Ag": 77, "H": 1677, "C": 856, "O": 488, "S": 643}, "debye_temperature_of_the_mean_frequency_K": 1696, "widest_gap_cm-1": 1562, "branch_groups": [{"branches": 15, "range_cm-1": [0, 166], "kinetic_energy_percent": {"Ag": 37, "O": 32, "C": 21}}, {"branches": 4, "range_cm-1": [173, 227], "kinetic_energy_percent": {"C": 41, "O": 39}}, {"branches": 1, "range_cm-1": [256, 267], "kinetic_energy_percent": {"C": 46, "O": 39}}, {"branches": 3, "range_cm-1": [300, 326], "kinetic_energy_percent": {"O": 53, "C": 32}}, {"branches": 2, "range_cm-1": [339, 355], "kinetic_energy_percent": {"O": 50, "C": 35}}, {"branches": 1, "range_cm-1": [370, 374], "kinetic_energy_percent": {"C": 57, "O": 32}}, {"branches": 3, "range_cm-1": [471, 486], "kinetic_energy_percent": {"C": 57, "O": 29, "H": 11}}, {"branches": 2, "range_cm-1": [516, 528], "kinetic_energy_percent": {"O": 57, "C": 30, "S": 10}}, {"branches": 1, "range_cm-1": [536, 539], "kinetic_energy_percent": {"C": 79, "O": 13}}, {"branches": 3, "range_cm-1": [565, 575], "kinetic_energy_percent": {"O": 45, "C": 36, "S": 15}}, {"branches": 2, "range_cm-1": [594, 617], "kinetic_energy_percent": {"C": 49, "O": 22, "S": 19}}, {"branches": 1, "range_cm-1": [640, 652], "kinetic_energy_percent": {"S": 43, "O": 37, "C": 19}}, {"branches": 1, "range_cm-1": [667, 671], "kinetic_energy_percent": {"C": 82, "H": 11}}, {"branches": 1, "range_cm-1": [760, 763], "kinetic_energy_percent": {"C": 72, "S": 14}}, {"branches": 1, "range_cm-1": [770, 777], "kinetic_energy_percent": {"C": 53, "H": 46}}, {"branches": 1, "range_cm-1": [801, 807], "kinetic_energy_percent": {"C": 85, "H": 11}}, {"branches": 3, "range_cm-1": [830, 847], "kinetic_energy_percent": {"C": 52, "H": 46}}, {"branches": 2, "range_cm-1": [933, 941], "kinetic_energy_percent": {"H": 72, "C": 28}}, {"branches": 1, "range_cm-1": [989, 993], "kinetic_energy_percent": {"C": 43, "O": 38, "H": 18}}, {"branches": 2, "range_cm-1": [1001, 1007], "kinetic_energy_percent": {"H": 72, "C": 20}}, {"branches": 1, "range_cm-1": [1019, 1044], "kinetic_energy_percent": {"O": 79, "S": 15}}, {"branches": 2, "range_cm-1": [1060, 1072], "kinetic_energy_percent": {"C": 56, "H": 18, "O": 18}}, {"branches": 1, "range_cm-1": [1090, 1091], "kinetic_energy_percent": {"C": 54, "H": 43}}, {"branches": 8, "range_cm-1": [1146, 1234], "kinetic_energy_percent": {"H": 31, "O": 27, "S": 21, "C": 20}}, {"branches": 1, "range_cm-1": [1245, 1250], "kinetic_energy_percent": {"C": 52, "H": 39}}, {"branches": 2, "range_cm-1": [1367, 1380], "kinetic_energy_percent": {"C": 78, "H": 22}}, {"branches": 2, "range_cm-1": [1411, 1420], "kinetic_energy_percent": {"C": 67, "H": 32}}, {"branches": 1, "range_cm-1": [1465, 1468], "kinetic_energy_percent": {"C": 58, "H": 42}}, {"branches": 1, "range_cm-1": [1504, 1507], "kinetic_energy_percent": {"C": 79, "H": 21}}, {"branches": 1, "range_cm-1": [1575, 1577], "kinetic_energy_percent": {"C": 93}}, {"branches": 1, "range_cm-1": [1596, 1598], "kinetic_energy_percent": {"C": 87, "H": 13}}, {"branches": 1, "range_cm-1": [1615, 1617], "kinetic_energy_percent": {"C": 92}}, {"branches": 2, "range_cm-1": [3179, 3180], "kinetic_energy_percent": {"H": 92}}, {"branches": 2, "range_cm-1": [3196, 3197], "kinetic_energy_percent": {"H": 92}}, {"branches": 2, "range_cm-1": [3239, 3241], "kinetic_energy_percent": {"H": 92}}], "zero_point_energy_meV_per_atom": 164.4, "vibrational_free_energy_meV_per_atom": {"50 K": 164, "100 K": 162, "200 K": 154, "298 K": 142, "600 K": 82, "1000 K": -39}, "vibrational_entropy_J_per_K_mol_atoms": {"50 K": 2.2, "100 K": 5.0, "200 K": 9.8, "298 K": 13.9, "600 K": 24.1, "1000 K": 34.0}, "isochoric_heat_capacity_J_per_K_mol_atoms": {"50 K": 3.0, "100 K": 5.3, "200 K": 8.8, "298 K": 11.6, "600 K": 17.6, "1000 K": 21.0}, "isochoric_specific_heat_at_298_K_J_per_g_K": 0.603, "mean_on_site_force_constant_N_per_m": {"Ag": 61, "H": 232, "C": 749, "O": 356, "S": 1132}, "rms_displacement_along_one_axis_at_298_K_Å": null, "rms_displacement_along_one_axis_at_0_K_Å": null, "rms_displacement_by_axis_at_298_K_Å": null}, "ground_state": {"method": "r²SCAN", "program": "dft", "energy_above_hull_meV_per_atom": 251, "magnetic_order": "none"}, "notes_on_the_results": {"notes": ["No mode is imaginary at the wavevectors that were calculated. Between them the interpolation dips to 7i cm⁻¹ in a few modes, which is probably its own error. Calculated directly at q = (1/8, 0, 0), where it gave 6i, the lowest mode is 11 cm⁻¹.", "The optical frequencies at Γ are without the shift of the longitudinal modes, which takes none above the highest.", "The zone's boundary is listed only where a wave doubles the cell. The softest mode there has 47% of its kinetic energy on Ag, 21% on O, 17% on C and 12% on S, and moves the atoms mostly along a. H moves furthest.", "The displacements are unsettled and may be far off, and the sums at 50 to 200 K are less sure than the rest, since they rest on the longest waves, which the interpolation makes too soft.", "The dispersion's lines are in the reciprocal axes of the conventional cell, and run from Γ up to the wave that doubles the primitive cell. A point with * is interpolated, which is least sure for the lowest branches, and can make a real mode imaginary. At ζ = 0 the longitudinal modes have their shift for that direction. Here the interpolation may well make the lowest modes too soft."]}, "run_times": {"this_property": ["r²SCAN single point, 393 runs: from 7 s (26 atoms, 96 k-points) to 3.2 min (208 atoms, 12 k-points) on 16 vCPUs, summing to 4.6 h.", "r²SCAN DFPT permittivity and Born charges with their ground state (26 atoms, 60 k-points, further k-points of its own for the field's response): 28 s on 16 vCPUs (Intel Xeon).", "phonopy, phonon spectrum and thermal properties from given force constants (26 atoms): 48 s on 4 vCPUs (Intel Xeon).", "phonopy, phonon density of states from given force constants (26 atoms): 15 s on 4 vCPUs (Intel Xeon).", "phonopy, phonon dispersion from given force constants (26 atoms): 2 s on 4 vCPUs (Intel Xeon).", "Together these used 74 vCPU-hours."]}}